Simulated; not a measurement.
{"formula": "C16H28Cl2Pt", "space_group": "P-1", "property": "refractive index and optical absorption", "method": {"name": "r²SCAN+rVV10 by independent particles, moved to HSE06's gap, without excitons, local fields, phonons or spin–orbit coupling", "program": "dft", "known_error": "In our tests on three crystals of molecules or rare-gas atoms the refractive index was 6 to 9% too high, partly because their relaxed cells are denser than the measured ones."}, "notes": ["If p, d or f levels of Pt form a band edge, spin–orbit coupling mixes them, which can brighten a weak or forbidden transition, though not one that parity forbids, and can shrink the spread between polarisations.", "If this gap lies between the filled and the empty d levels of Pt, excitations within that shell can absorb light far below it.", "The onsets rest on HSE06's gap, which is too narrow in such crystals, and leave out excitons, which lower a real edge and so take back much of that error, or reverse it. In our two tests, that gap lay 0.3 and 0.4 eV above the measured edge of absorption.", "Coordinates of k are in the reciprocal axes of the conventional cell.", "The remaining notes are on the crystal's structure and ground state.", "In a crystal of molecules, the gap in r²SCAN+rVV10 was typically 35 to 45% narrower than by G₀W₀ in our tests.", "With spin–orbit coupling a gap in r²SCAN+rVV10 is usually too narrow, so it needn't be nearer the real one than the gap without."], "caution": "Some of these results are doubtful; see the notes after them.", "structure": {"cell": {"a": 5.65, "b": 7.347, "c": 9.827, "alpha": 82.97, "beta": 86.83, "gamma": 73.29}, "sites": [["Pt", "1a", 0, 0, 0], ["C", "2i", 0.0427, 0.4942, 0.7612], ["C", "2i", 0.0731, 0.3236, 0.169], ["C", "2i", 0.124, 0.7339, 0.8947], ["C", "2i", 0.1914, 0.9644, 0.6885], ["C", "2i", 0.2012, 0.6814, 0.5508], ["C", "2i", 0.245, 0.8608, 0.8292], ["C", "2i", 0.254, 0.5068, 0.66], ["C", "2i", 0.3168, 0.8389, 0.5756], ["H", "2i", -0.0068, 1.0157, 0.6713], ["H", "2i", 0.0012, 0.7429, 0.5381], ["H", "2i", 0.105, 0.5374, 0.2908], ["H", "2i", 0.1112, 0.3722, 0.8389], ["H", "2i", 0.1727, 0.2085, 0.2436], ["H", "2i", 0.2087, 0.35, 0.0909], ["H", "2i", 0.2186, 0.6362, 0.98], ["H", "2i", 0.2603, 0.09, 0.6806], ["H", "2i", 0.273, 0.6346, 0.4514], ["H", "2i", 0.3052, 0.376, 0.6092], ["H", "2i", 0.3116, 0.9341, 0.4801], ["H", "2i", 0.4178, 0.5011, 0.7169], ["H", "2i", 0.4211, 0.858, 0.8698], ["H", "2i", 0.5134, 0.7738, 0.5979], ["Cl", "2i", 0.3355, 0.8598, 0.1398]], "relaxed_in": "r²SCAN+rVV10", "starting_structure": "a measured one from the Crystallography Open Database"}, "values": {"refractive_index_at_long_wavelengths": 1.77, "electronic_permittivity": 3.15, "refractive_index_at_589_nm": 1.81, "refractive_index_at_589_nm_by_polarisation": {"at 41° from b": 1.74, "at 44° from a": 1.81, "at 38° from c": 1.87}, "birefringence_at_long_wavelengths": 0.11, "birefringence_at_589_nm": 0.129, "abbe_number": 30, "onset_of_direct_absorption_at_1_per_μm_eV": 3.96, "onset_above_band_gap_eV": 0.03, "onset_of_direct_absorption_at_10_per_μm_eV": 4.81, "direct_absorption_at_589_nm_per_μm": 0, "efficiency_of_an_ideal_solar_cell_0.5_μm_thick_by_direct_absorption_percent": 0.0}, "ground_state": {"method": "r²SCAN+rVV10", "program": "dft", "energy_above_hull_meV_per_atom": 69, "magnetic_order": "none"}, "notes_on_the_results": {"notes": ["Every transition is moved up by 1.05 eV, which makes the least direct gap 3.96 eV, as in HSE06. The band gap in HSE06 is 3.93 eV, and without phonons nothing is absorbed between the two.", "The transition across r²SCAN+rVV10's least direct gap, at the zone-boundary point k = (0.5, 0.5, 0), is weak: its Kane energy 2|p|²/m is 0.09 eV, as a mean over polarisations. The first transition at that point whose mean Kane energy is 1 eV or more lies 1.68 eV higher.", "Some polarisation reaches 1 per μm at 3.96 eV, and each has done so by 4.59 eV. But they don't all reach it at once until 6.01 eV.", "Up to 11 eV, the mean ε₂, smoothed by 0.1 eV, has 5 peaks, of which the lowest in energy and the most prominent are 1.7 at 5.2 eV, 3.9 at 5.7 eV, 3.6 at 6.5 eV and 1.2 at 8.1 eV.", "Spin–orbit coupling, which is left out, narrows the least direct gap by 0.14 eV, and may move the onsets by as much.", "The remaining notes are on the crystal's structure and ground state.", "Its volume ends 8% smaller than in the measured structure from which it began. The calculation leaves out thermal and zero-point expansion."]}, "run_times": {"this_property": ["HSE06 single point with band energies (47 atoms, 24 k-points, bands at 6 k-points): 31 s on 16 vCPUs (AMD EPYC).", "r²SCAN+rVV10 single point with independent-particle optics (47 atoms, 60 k-points, 170 bands, k·p interpolation between the k-points): 25 s on 16 vCPUs (AMD EPYC).", "r²SCAN+rVV10 single point with independent-particle optics (47 atoms, 60 k-points, 1 k-point for the optics, 68 empty bands): 18 s on 16 vCPUs (AMD EPYC).", "Together these used 20 vCPU-minutes."]}}